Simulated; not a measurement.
{"formula": "Ta5W2", "space_group": "R-3m", "property": "electric field gradients and quadrupole couplings", "method": {"name": "r²SCAN", "program": "dft", "known_error": "In our tests on 74 crystals, 83 quadrupole couplings of various elements lay typically 10% from the measured ones, and within 25% four times in five, though small ones can be far off."}, "notes": ["Spin–orbit coupling is left out, which can move the gradients at and beside Ta and W. In our tests it moved some heavy elements' by next to nothing, and Bi's in Bi₂Se₃ by over half."], "caution": "Some of these results are doubtful; see the notes after them.", "values": {"sites": null}, "structure": {"cell": {"a": 4.627, "c": 19.628}, "sites": [["Ta", "3a", 0, 0, 0], ["Ta", "6c", 0, 0, 0.1464], ["Ta", "6c", 0, 0, 0.4256], ["W", "6c", 0, 0, 0.2849]], "relaxed_in": "r²SCAN", "starting_structure": "a calculated one from the Alexandria database"}, "ground_state": {"method": "r²SCAN", "program": "dft", "energy_above_hull_meV_per_atom": 5, "magnetic_order": "none"}, "notes_on_the_results": {"notes": ["The gradients are for atoms at rest. Vzz is the tensor's principal value of largest size, in 10²¹ V/m², and η its asymmetry. C_Q is the size of eQVzz/h, for ¹⁸¹Ta, which has spin 7/2 and Q = +3170 mb (Stone, IAEA, INDC(NDS)-0833, 2021). A site's number counts its element's sites in the structure's order. None is given as a value, since a gradient at Ta didn't settle.", "At Ta1, Vzz = +7.37 along c (towards a neighbouring Ta) and η = 0, so ¹⁸¹Ta has C_Q = 565 MHz and its highest NQR line at 121 MHz.", "At Ta2, Vzz = −4.64 along c (along its bonds to Ta and W) and η = 0, so ¹⁸¹Ta has C_Q = 355 MHz and its highest NQR line at 76.1 MHz. A coarser mesh of k-points changes it by 7%.", "The gradient at Ta3 didn't settle, since its Vzz of about +1.15 changes by 0.31 on a coarser mesh of k-points.", "By Löwdin's projections, Ta1's d orbitals hold 4.05 electrons, and dxy + dx²−y² − (dxz + dyz)/2 − dz² is 0.00, with z along the axis of Vzz; Ta2's d orbitals hold 4.16 electrons, and dxy + dx²−y² − (dxz + dyz)/2 − dz² is −0.02, with z along the axis of Vzz. These counts move charge from anions to cations, so they compare only between sites with like neighbours, and to about 0.03 electron. A positive imbalance makes Vzz more positive, but uneven p orbitals, which aren't counted, often outweigh it.", "Vzz at other sites: W −1.81.", "At another element's site that isn't called unsure, a coarser mesh of k-points may change the gradient by up to a quarter, or by 0.04 × 10²¹ V/m² where it is small."]}, "run_times": {"this_property": ["r²SCAN single point with electric field gradients (7 atoms, 4,000 k-points): 10 s on 16 vCPUs (AMD EPYC).", "r²SCAN single point with electric field gradients (7 atoms, 1,568 k-points): 16 s on 4 vCPUs (AMD EPYC).", "r²SCAN single point (7 atoms, 864 k-points): 14 s on 4 vCPUs (AMD EPYC).", "Together these used 4.7 vCPU-minutes."]}}